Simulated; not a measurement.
{"formula": "RhAuSn4", "space_group": "Pbam", "property": "optical response and colour of a metal", "method": {"name": "r²SCAN", "program": "dft", "known_error": "In our tests on 21 metals, its reflectance near 633 nm missed the measured one by 4 percentage points in the median, but by 19 to 28 in copper, TiN and AuAl₂, and in an earlier test by 38 in VN."}, "notes": ["The spectrum is that of independent particles, without local fields or spin–orbit coupling. The free electrons' damping isn't calculated, but taken as 0.1 eV. The transitions between bands are smeared by 0.1 eV, and their lifetimes, which would smooth peaks and dips, are left out.", "A reflectance is a flat surface's at normal incidence, and the colour is that of its mirror reflection in daylight. They and ε are means over polarisations. The film is free-standing and has that mean ε, and the sunlight is AM1.5G. The sphere is far smaller than the wavelength, and a value for a range is a mean over photon energy.", "The lowest plasmon is taken as the first energy at which ε₁ rises through zero with an ε₂ under 2, or under 5 if that zero is sharp. The strongest peak of energy loss can lie far higher. Over 8 eV ε₁ often grazes zero, so the plasmon can be many eV wide, and another zero could have counted. Its energy hasn't been tested against measurement.", "The remaining notes are on the crystal's structure and ground state.", "r²SCAN puts grey tin, the reference for Sn, about 0.1 eV per atom too far below white tin, the metal (against the real difference in Mehl et al., arXiv:2010.07168). So a metal's formation energy can be about 0.1 eV too high for each Sn atom, as our fit to measured intermetallics also finds, with a wide scatter. That changes its energy above the hull only where elemental Sn is a competing phase."], "caution": "The crystal's structure or ground state is in some doubt; see the notes after the results.", "values": {"unscreened_plasma_energy_of_free_electrons_eV": 3.87, "least_unscreened_plasma_energy_over_polarisations_eV": 3.8, "polarisation_of_plasmon_and_onset": "none, as they are those of the mean ε", "lowest_plasmon_eV": 14.29, "interband_onset_eV": null, "reflectance_percent": {"450 nm": 62, "550 nm": 63, "633 nm": 62, "650 nm": 62}, "permittivity_at_633_nm": {"ε1": -3.4, "ε2": 30}, "interband_ε2": {"0.5 eV": 68, "0.75 eV": 58, "1 eV": 53, "1.25 eV": 44, "1.5 eV": 37, "2 eV": 30, "3 eV": 19, "5 eV": 6.9}, "plasmonic_quality_−ε1/ε2_at_633_nm": 0.11, "colour_CIELAB": {"L*": 83, "a*": -1, "b*": 0, "C*": 1}, "sunlight_absorbed_by_an_opaque_piece_percent": 35, "daylight_through_a_10_nm_film_percent": 14, "width_of_hyperbolic_range_eV": 0.0, "absorption_of_a_small_sphere_in_water_um2_per_um3": {"400 to 700 nm": 11, "700 to 1350 nm": 3.6}, "mean_interband_ε2_from_800_to_2500_nm": 51}, "structure": {"cell": {"a": 7.22, "b": 7.3, "c": 5.089}, "sites": [["Rh", "2a", 0, 0, 0], ["Au", "2d", 0, 0.5, 0.5], ["Sn", "4g", 0.1559, 0.3578, 0], ["Sn", "4h", 0.1455, 0.1282, 0.5]], "relaxed_in": "r²SCAN", "starting_structure": "a calculated one from the Alexandria database"}, "ground_state": {"method": "r²SCAN", "program": "dft", "energy_above_hull_meV_per_atom": 90, "magnetic_order": "none"}, "notes_on_the_results": {"notes": ["The free electrons' plasma energy is 3.87 eV (3.8 along a, 3.9 along b and 3.9 along c). The mean ε₁ first rises through zero at 0.72 eV, but with an ε₂ of 63 that is too damped to count as a plasmon. The lowest zero that is sharp, or has little loss, is the plasmon at 14.29 eV.", "The mean ε₂ of the transitions between bands is already over 1 at 0.3 eV, the lowest energy that is looked at, so no onset is given. A clear window, in which it stays under 1 just above the plasmon, is looked for only where the plasmon lies under 5 eV.", "At 633 nm, depending on the polarisation, it reflects 62% along a, 60% along b and 63% along c, a contrast of 3 points.", "The absorption of a small sphere of it in water has no strong, clear peak between 0.5 and 5 eV, but rises to 70 μm² per μm³ by 5 eV. The sphere's plasmon needs ε₁ near −3.5 and a small ε₂.", "From 0.51 eV to 1.85 eV, ε₁ is negative for one polarisation and positive for another. But to count as hyperbolic it has to be larger in size than ε₂ in both, and no such range is 0.05 eV wide. Within that stretch it comes nearest at 0.69 eV, where ε is −4.5 + 54i along a, −18 + 56i along b and 18 + 80i along c.", "The remaining notes are on the crystal's structure and ground state.", "Another structure of this formula, one from Alexandria in space group P4/mmm, lies 66 meV per atom below the crystal."]}, "run_times": {"this_property": ["r²SCAN single point with independent-particle optics (12 atoms, 240 k-points, 120-point k-mesh for the optics, 180 bands, k·p interpolation between the k-points): 3.1 min on 4 vCPUs (Intel Xeon)."]}}